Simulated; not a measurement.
{"material": "Fd-3m LuIr₂(100) on P4₁32 Nb₃Al₂C(100)", "family": "joints between two conductors", "design": {"substrate": "Nb3Al2C", "film": "LuIr2", "fit": 1}, "method": "One abrupt interface between two stoichiometric slabs in vacuum, at 0 K, with the film strained to the substrate. Indices are on the axes of each space group's standard setting. Each crystal was relaxed beforehand in r²SCAN+rVV10 in VASP. The learned potential PET-MAD ranked its faces and endings, and with D3 chose the arrangement, and but for magnetic metals and some other magnets set the film's thinning and inner displacements and each slab's far face, which DFT holds as they are. r²SCAN+rVV10 in our DFT code (PAW, 480 eV, dipole correction) relaxed up to 6 Å on each side of the interface, and the same atoms of each slab alone, for up to three pairs of endings. The values are those of the pair with the highest work of separation less the cost of its two cuts, which is the potential's less what the bare slabs gain in DFT.", "check_against_measurements": {"summary": "The works were compared with published values for 30 pairs. The 6 pairs of solid elements, whose values rest on estimated surface energies, were 0.27 J/m² off (root mean square), but the 24 of a metal on a carbide, nitride or boride, mostly measured as liquid drops and then raised by 28% (the median by which the solid metals' calculated surface energies exceed their liquids' measured surface tensions), were 1.3 J/m² too high on average, and their differences hardly beat predicting none (1.15 against 1.26 J/m²). The work functions of 41 faces, nearly all of elements, were 0.31 eV off, and 0.11 eV too low on average. Works between other compounds, and the distance, are unchecked. About a fifth of the library was added after this comparison: most of its magnets, ordered alloys and semimetals, every crystal of over 24 atoms, and those with Pr, Nd or a noble gas.", "properties": {"work of separation": {"bar": "missed, with an error in a change of 1.18 J/m², against a bar of 0.45 and 1.44 for predicting no change", "least_change_taken_as_resolved": "1.45 J/m²"}, "contact potential": {"bar": "missed, with an error in a change of 0.41 eV, against a bar of 0.30 and 0.82 for predicting no change", "least_change_taken_as_resolved": "0.45 eV"}}}, "known_limit": "Where our DFT code holds a lanthanide's 4f shell in the core, it uses pslibrary's PAW files with an added f projector. That projector was set by agreement with VASP, so a repeat in VASP isn't wholly independent.", "warnings": ["The 4f electrons of Lu are held in the core, as for a trivalent atom, by pslibrary's PAW files with an added f projector that was set by agreement with VASP.", "Nothing tests how far the two crystals would react in time, or whether this interface could be grown. Other faces, endings or oxygen contents can give very different values."], "caution": "Some of these results are doubtful; see the notes after them.", "substrate": {"formula": "Nb3Al2C", "space_group": "P4_132", "lattice_lengths_A": [7.081, 7.081, 7.081], "face": "(100)", "cells_in_the_ending": 1, "outer_planes_before_relaxing": "NbC, NbAl at 0.5 Å, NbAl at 1.3 Å, NbC at 1.8 Å", "on_the_relaxed_bare_face": "each element's outermost atom lies at a depth of 0.0 Å for Nb, 0.0 Å for C and 0.1 Å for Al", "bare_work_function_eV": 4.12}, "film": {"formula": "LuIr2", "space_group": "Fd-3m", "lattice_lengths_A": [7.431, 7.431, 7.431], "face": "(100)", "cells_in_the_ending": 1, "outer_planes_before_relaxing": "Ir₂, Lu at 0.9 Å, Ir₂ at 1.9 Å, Lu at 2.8 Å", "on_the_relaxed_bare_face": "each element's outermost atom lies at a depth of 0.0 Å for Ir and 0.7 Å for Lu", "note": "The lattice lengths are the unstrained crystal's, and the bare levels the strained film's.", "bare_work_function_eV": 5.0}, "fit": "2 cells of LuIr₂(100) on 1 of Nb₃Al₂C(100), with [010] along [010], in 50.1 Å² and 84 atoms; the film is strained by −4.7% and −4.7% in the plane and +6.1% along its normal", "values": {"work_of_separation_J_per_m2": 4.46, "shortest_distance_across_A": 2.02, "contact_potential_eV": 0.88}, "standard_errors": {"work_of_separation_J_per_m2": 0.08, "contact_potential_eV": 0.51, "shortest_distance_across_A": 0.22}, "definitions": {"work_of_separation_J_per_m2": "The energy to part the interface into two relaxed slabs, with the film still strained.", "shortest_distance_across_A": "The shortest distance between an atom of the substrate and one of the film.", "contact_potential_eV": "The film's work function less the substrate's, on the bare faces that join.", "standard_errors": "Rough allowances for tied endings, a field in a slab, charge in r²SCAN's bands or a semimetal's gap on the k-mesh. They aren't statistical, and leave out the method's own error."}, "search": ["the learned potential PET-MAD, with D3's dispersion, relaxed 120 placings of 9 pairs of endings, and has a work of separation of 4.86 J/m² for this one", "Nb₃Al₂C ends, before relaxing and in one cell of its face, in NbC, NbAl at 0.5 Å, NbAl at 1.3 Å, NbC at 1.8 Å", "LuIr₂ ends, before relaxing and in one cell of its face, in Ir₂, Lu at 0.9 Å, Ir₂ at 1.9 Å, Lu at 2.8 Å"], "other_endings": ["in the same DFT with Nb₃Al₂C ending in NbAl, NbAl at 0.9 Å, NbC at 1.4 Å, NbAl at 1.9 Å, which ranks 0.05 J/m² behind: contact potential +0.86 eV and work of separation 4.41 J/m², with a bare work function of 4.15 eV for Nb₃Al₂C and Ir–Al nearest across (its joined cell's furthest atom, of Al, moved 2.61 Å; less sure, for a rearranged joined cell)", "in the same DFT with Nb₃Al₂C ending in NbAl, NbAl at 0.9 Å, NbC at 1.4 Å, NbAl at 1.9 Å and LuIr₂ ending in Ir, Lu at 0.9 Å, Ir₂ at 1.9 Å, Lu at 2.8 Å (the cut goes through a plane of Ir₂, and leaves it partly filled, with Ir), which ranks 0.16 J/m² behind: contact potential −0.15 eV and work of separation 4.61 J/m², with a bare work function of 4.15 eV for Nb₃Al₂C, a bare work function of 4.00 eV for LuIr₂ and Ir–Al nearest across (its joined cell's furthest atom, of Ir, moved 2.32 Å; less sure, for a rearranged joined cell)", "another pair of endings ties with the first, in this ranking or in the potential's alone, so its values could have come first"], "bonding": "shortest distance across 2.02 Å (Ir–C, the film's atom first); contacts within 1.17 times their covalent radii and 0.7 Å of both atoms' shortest: Ir–C 4.0 per nm² at 2.02–2.08 Å, Lu–C 2.0 per nm² at 2.41 Å, Ir–Al 10.0 per nm² at 2.44–2.63 Å, Ir–Nb 21.9 per nm² at 2.68–3.05 Å, Lu–Al 2.0 per nm² at 3.00 Å, Lu–Nb 4.0 per nm² at 3.14–3.31 Å", "structure": {"cell_A": [[7.081, 0.0, 0.0], [0.0, 7.081, 0.0], [0.0, 0.0, 40.32]], "symbols": "Al Nb Nb Al Nb C Al Nb Nb Al Nb C Al Nb Nb Al Nb C Al Nb Nb Al Nb C Al Nb Nb Al Nb C Al Nb Nb Al Nb C Al Nb Nb Al Nb C Lu Ir Ir Lu Ir Ir Lu Ir Ir Lu Ir Ir Lu Ir Ir Lu Ir Ir Lu Ir Ir Lu Ir Ir Lu Ir Ir Lu Ir Ir Lu Ir Ir Lu Ir Ir Lu Ir Ir Lu Ir Ir", "substrate_atoms": 42, "positions_from_the_learned_potential_A": [[2.22, 2.09, 7.29], [6.84, 0.92, 7.51], [0.28, 4.33, 8.04], [4.85, 5.97, 8.1], [2.06, 6.74, 8.73], [6.18, 2.67, 8.48], [3.04, 4.05, 8.86], [4.44, 1.52, 9.13], [0.87, 2.1, 9.82], [6.6, 6.57, 9.92], [5.64, 3.86, 10.31], [2.66, 0.9, 10.34], [1.28, 4.8, 10.71], [3.86, 6.19, 10.89], [3.24, 2.65, 11.53], [5.81, 1.27, 11.7], [1.46, 0.3, 12.11], [4.43, 4.43, 12.09], [0.5, 3.05, 12.5], [6.2, 5.63, 12.67], [2.66, 4.99, 13.3], [4.04, 0.5, 13.48], [4.99, 3.23, 13.87], [0.87, 6.19, 13.87], [2.27, 2.27, 14.25], [6.77, 0.9, 14.43], [0.32, 4.4, 15.06], [4.82, 5.82, 15.25], [2.09, 6.75, 15.64], [6.19, 2.65, 15.67], [3.06, 4.04, 16.02], [4.41, 1.46, 16.2], [0.91, 2.09, 16.8], [6.57, 6.59, 17.02], [5.59, 3.87, 17.38], [2.65, 0.88, 17.38], [1.28, 4.83, 17.76], [3.9, 6.23, 17.95], [3.23, 2.55, 18.64], [5.8, 1.21, 18.83], [1.47, 0.24, 19.06], [4.31, 4.43, 19.18], [1.65, 5.41, 33.03], [6.04, 6.26, 32.25], [0.81, 1.02, 32.24], [6.96, 3.64, 31.08], [0.75, 6.31, 30.26], [6.09, 0.98, 30.27], [5.19, 5.41, 29.17], [2.53, 6.3, 28.3], [0.77, 4.52, 28.3], [6.96, 0.1, 27.3], [4.31, 6.29, 26.32], [6.08, 4.52, 26.32], [1.64, 5.45, 25.34], [6.13, 6.37, 24.41], [0.81, 1.01, 24.17], [6.84, 3.83, 23.27], [1.18, 6.64, 21.74], [6.09, 0.86, 22.22], [6.03, 5.74, 20.35], [2.51, 5.01, 20.01], [0.52, 3.06, 19.27], [5.19, 1.87, 33.03], [2.5, 2.72, 32.25], [4.35, 4.56, 32.24], [3.42, 0.1, 31.08], [4.29, 2.77, 30.26], [2.55, 4.52, 30.27], [1.65, 1.87, 29.17], [6.07, 2.75, 28.3], [4.31, 0.98, 28.3], [3.42, 3.64, 27.3], [0.77, 2.75, 26.32], [2.54, 0.98, 26.32], [5.23, 1.88, 25.33], [2.5, 2.81, 24.43], [4.35, 4.52, 24.4], [3.55, 0.03, 23.35], [4.33, 2.67, 22.61], [2.47, 4.65, 22.59], [1.76, 2.2, 21.55], [5.24, 3.08, 20.35], [3.85, 0.61, 20.51]], "relaxed_positions_A": [[2.22, 2.09, 7.29], [6.84, 0.92, 7.51], [0.28, 4.33, 8.04], [4.85, 5.97, 8.1], [2.06, 6.74, 8.73], [6.18, 2.67, 8.48], [3.04, 4.05, 8.86], [4.44, 1.52, 9.13], [0.87, 2.1, 9.82], [6.6, 6.57, 9.92], [5.64, 3.86, 10.31], [2.66, 0.9, 10.34], [1.28, 4.8, 10.71], [3.86, 6.19, 10.89], [3.24, 2.65, 11.53], [5.81, 1.27, 11.7], [1.46, 0.3, 12.11], [4.43, 4.43, 12.09], [0.5, 3.05, 12.5], [6.2, 5.63, 12.67], [2.66, 4.99, 13.3], [4.04, 0.5, 13.48], [5.0, 3.23, 13.88], [0.88, 6.19, 13.88], [2.27, 2.27, 14.26], [6.76, 0.89, 14.43], [0.33, 4.41, 15.07], [4.83, 5.82, 15.25], [2.07, 6.76, 15.67], [6.19, 2.65, 15.65], [3.06, 4.03, 16.02], [4.42, 1.46, 16.22], [0.88, 2.08, 16.83], [6.6, 6.58, 17.03], [5.6, 3.86, 17.4], [2.66, 0.9, 17.4], [1.29, 4.81, 17.78], [3.9, 6.23, 17.99], [3.23, 2.58, 18.68], [5.87, 1.24, 18.86], [1.48, 0.2, 19.08], [4.36, 4.43, 19.2], [1.62, 5.35, 33.03], [6.01, 6.19, 32.25], [0.79, 0.96, 32.24], [6.94, 3.58, 31.09], [0.73, 6.24, 30.26], [6.06, 0.92, 30.27], [5.16, 5.35, 29.18], [2.51, 6.23, 28.3], [0.75, 4.46, 28.3], [6.94, 0.03, 27.31], [4.28, 6.23, 26.32], [6.05, 4.46, 26.32], [1.62, 5.38, 25.36], [6.08, 6.3, 24.38], [0.77, 0.96, 24.23], [6.81, 3.77, 23.28], [1.12, 6.55, 21.77], [6.05, 0.84, 22.3], [6.01, 5.74, 20.39], [2.55, 5.02, 20.04], [0.55, 3.1, 19.35], [5.16, 1.81, 33.03], [2.47, 2.65, 32.25], [4.33, 4.5, 32.24], [3.4, 0.04, 31.09], [4.27, 2.7, 30.26], [2.52, 4.46, 30.27], [1.62, 1.81, 29.18], [6.05, 2.69, 28.3], [4.29, 0.92, 28.3], [3.4, 3.57, 27.31], [0.74, 2.69, 26.32], [2.51, 0.92, 26.32], [5.2, 1.81, 25.35], [2.49, 2.71, 24.46], [4.32, 4.47, 24.39], [3.5, -0.04, 23.32], [4.3, 2.64, 22.64], [2.42, 4.56, 22.63], [1.72, 2.09, 21.58], [5.24, 3.06, 20.39], [3.88, 0.65, 20.49]], "largest_force_eV_per_A": 0.07}, "notes_on_the_results": {"warnings": ["The joined cell has rearranged, moving an atom of Ir in LuIr₂ by 1.7 Å, and another search could end elsewhere.", "The crystals have begun to react or mix, and the values include that. These atoms have lost at least half of their shortest bonds to their own crystal, and are bonded to the other: 1 Ir of LuIr₂ (from Ir to Al)."]}, "run_times": ["structure search with the learned potential PET-MAD and D3 (84 atoms): 664 s on 16 vCPUs (AMD EPYC).", "r²SCAN+rVV10 relaxation of a slab in our DFT code, 5 runs (42 to 84 atoms): 171 to 679 s each on 16 vCPUs (AMD EPYC, Intel Xeon).", "r²SCAN+rVV10 single point of a slab in our DFT code, 5 runs (42 to 84 atoms): 211 to 1,091 s each on 16 vCPUs (AMD EPYC, Intel Xeon).", "r²SCAN+rVV10 relaxation of a slab in our DFT code, 2 runs (42 atoms): 26 to 69 s each on 16 vCPUs (AMD EPYC).", "r²SCAN+rVV10 single point of a slab in our DFT code, 2 runs (42 atoms): 45 to 204 s each on 16 vCPUs (Intel Xeon)."]}